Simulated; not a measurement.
{"formula": "La2AgZn3Ga4", "space_group": "P-4m2", "property": "Bader charges", "method": {"name": "r²SCAN, with Bader's analysis of the density", "program": "our DFT code", "known_error": "In our tests on over 100 crystals, our DFT code's and VASP's mean charges of an element differed by 0.01 e in the median, and by about 0.3 e at most, in perchlorates, where our DFT code's match a calculation with all the electrons."}, "notes": ["Sites are numbered by element in the order of the structure's list, and are given only where an element's atoms differ by 0.05 e or more.", "A Bader charge is not an oxidation state: in a salt it's usually smaller, and in an alloy it also counts how the atoms share the space.", "Our own script averages the atoms' charges, and gives any maximum of the density on a bond between two like atoms of a non-metal or metalloid to those atoms.", "Electrons between the atoms, as in an electride, count as an atom's unless the density has a maximum there."], "values": {"mean_charges_e": {"La": 1.49, "Ag": -0.61, "Zn": -0.3, "Ga": -0.37}, "charges_of_unlike_sites_e": {"Zn1": -0.14, "Zn2": -0.38}, "mean_basin_volumes_Å3": {"La": 23.1, "Ag": 21.5, "Zn": 17.6, "Ga": 19.7}}, "structure": {"cell": {"a": 4.341, "c": 10.567}, "sites": [["La", "2g", 0, 0.5, 0.2547], ["Ag", "1a", 0, 0, 0], ["Zn", "1b", 0.5, 0.5, 0], ["Zn", "2g", 0, 0.5, 0.631], ["Ga", "1c", 0.5, 0.5, 0.5], ["Ga", "1d", 0, 0, 0.5], ["Ga", "2g", 0, 0.5, 0.865]], "relaxed_in": "r²SCAN", "starting_structure": "a calculated one from the Alexandria database"}, "ground_state": {"method": "r²SCAN", "program": "our DFT code", "energy_above_hull_meV_per_atom": 28, "magnetic_order": "none"}, "run_times": {"this_property": ["Our DFT code, r²SCAN single point with Bader charges (10 atoms, 432 k-points): 46 s on 4 vCPUs (AMD EPYC)."]}}